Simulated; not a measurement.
{"formula": "Cs2NaVF6", "space_group": "C2/m", "property": "dielectric response", "method": {"name": "r²SCAN+U (U = 1 eV on V) finite displacements for the vibrations and the Born charges, by forces and Berry phases, and HSE06 perturbation theory for the electronic permittivity, at 0 K, in its magnetic order", "program": "dft", "known_error": "In our tests of this method on magnetic insulators in which HSE06 gave a value, most of them with a U, the electronic permittivity was typically 5% from the measured one (12 crystals, whose mean errors reached 10%), and the static one typically 7% (15, many measured at room temperature, whose mean errors reached 21%)."}, "notes": ["Perturbation theory here doesn't take r²SCAN with spin, so the electronic permittivity is HSE06's, on the same structure.", "The indices and the reflectance, at normal incidence, hold well below the gap and above the vibrations, and the polarisability is by Clausius and Mossotti's relation. A single permittivity is a mean over directions, and the single index and the reflectance follow from the mean electronic permittivity. The principal indices are listed lowest first, and the birefringence is their spread.", "Tensors have x along a and y in the plane of a and b, and a Born tensor is that of the atom at its site's listed position, with a row for each direction of the field. An element's sites are numbered in the structure's order.", "The listed frequencies are harmonic, at Γ and transverse, with each degenerate set given once. Stability away from Γ wasn't calculated.", "The remaining notes are on the crystal's structure and ground state.", "In our tests on five chlorides and bromides, the gap in r²SCAN with a U was up to 1.5 eV too narrow. We have tested no fluoride, whose gap may be several eV too narrow.", "r²SCAN+U can choose the wrong magnetic order, or give one to a crystal that really has none.", "With a U, an order of the d orbitals can distort a crystal far more than it really does."], "caution": "The crystal's structure or ground state is in some doubt; see the notes after the results.", "values": {"static_permittivity": 6.4, "electronic_permittivity": 2.24, "ionic_permittivity": 4.16, "refractive_index": 1.5, "principal_refractive_indices": [1.493, 1.496, 1.499], "birefringence": 0.006, "reflectance_below_the_gap": 0.039, "electronic_polarisability_Å3_per_formula_unit": 12.0, "static_permittivity_tensor": [[6.24, 0, -0.01], [0, 6.16, 0], [-0.01, 0, 6.8]], "electronic_permittivity_tensor": [[2.24, 0, 0], [0, 2.25, 0], [0, 0, 2.23]], "born_charges_e": [{"site": "Cs1", "mean": 1.34, "tensor": [[1.35, 0, -0.01], [0, 1.37, 0], [0, 0, 1.31]]}, {"site": "Cs2", "mean": 1.37, "tensor": [[1.39, 0, 0.01], [0, 1.41, 0], [0, 0, 1.32]]}, {"site": "Na", "mean": 1.14, "tensor": [[1.1, 0, 0], [0, 1.1, 0], [0, 0, 1.21]]}, {"site": "V1", "mean": 3.09, "tensor": [[3.12, 0, -0.03], [0, 3.06, 0], [-0.03, 0, 3.1]]}, {"site": "V2", "mean": 3.11, "tensor": [[3.14, 0, 0.09], [0, 3.16, 0], [0.09, 0, 3.04]]}, {"site": "F1", "mean": -1.15, "tensor": [[-1.38, 0, -0.35], [0, -0.91, 0], [-0.35, 0, -1.17]]}, {"site": "F2", "mean": -1.16, "tensor": [[-1.37, 0, 0.44], [0, -0.94, 0], [0.36, 0, -1.18]]}, {"site": "F3", "mean": -1.15, "tensor": [[-1.05, -0.19, 0.18], [-0.19, -1.28, 0.31], [0.18, 0.32, -1.13]]}, {"site": "F4", "mean": -1.17, "tensor": [[-1.06, 0.18, -0.24], [0.17, -1.29, 0.41], [-0.2, 0.34, -1.15]]}], "infrared_active_frequencies_cm-1": [55, 56, 64, 82, 95, 96, 107, 109, 135, 159, 163, 173, 193, 200, 204, 210, 230, 236, 258, 263, 278, 285, 287, 310, 470, 479, 480, 490, 491, 552], "permittivity_that_each_adds": [0.01, 0.01, 0.14, 0.84, 0.5, 0.51, 0.32, 0.33, 0.02, 0.0, 0.03, 0.03, 0.02, 0.15, 0.14, 0.02, 0.0, 0.31, 0.08, 0.06, 0.0, 0.0, 0.0, 0.02, 0.22, 0.0, 0.2, 0.02, 0.18, 0.0], "other_optical_frequencies_cm-1": [54, 55, 60, 73, 74, 75, 89, 90, 98, 109, 128, 128, 194, 199, 216, 233, 233, 237, 239, 240, 294, 310, 330, 333, 341, 508, 520], "highest_polar_longitudinal_frequency_cm-1": 562}, "structure": {"cell": {"a": 10.87, "b": 6.248, "c": 10.774, "beta": 109.82}, "sites": [["Cs", "4i", 0.1268, 0, 0.3827], ["Cs", "4i", 0.2837, 0, 0.8468], ["Na", "4i", 0.4034, 0, 0.2103], ["V", "2a", 0, 0, 0], ["V", "2d", 0, 0.5, 0.5], ["F", "4i", 0.1848, 0, 0.1107], ["F", "4i", 0.3954, 0, 0.6167], ["F", "8j", 0.0386, 0.223, 0.891], ["F", "8j", 0.1102, 0.2852, 0.6156]], "relaxed_in": "r²SCAN+U (U = 1 eV on V)", "starting_structure": "a calculated one from the Materials Project"}, "ground_state": {"method": "r²SCAN+U", "program": "dft", "energy_above_hull_meV_per_atom": 0, "magnetic_order": "ferromagnetic", "kind_of_order_is_decided_in_this_method": false}, "notes_on_the_results": {"notes": ["Of the 4.16 that the ions add to the mean permittivity, 0.84 comes from the vibration at 82 cm⁻¹ (kinetic energy 46% Cs, 34% F and 14% V), 0.51 from that at 96 cm⁻¹ (39% F, 38% Cs and 16% V) and 0.50 from that at 95 cm⁻¹ (40% F, 37% Cs and 15% V). The lowest vibration that adds 0.1 or more is at 64 cm⁻¹ (95% Cs), and adds 0.14. The polar vibrations' mean frequency, weighted by what each adds and taken over inverse squares, is 109 cm⁻¹.", "The lowest optical vibration's kinetic energy is 77% Cs and 20% F, and the highest one's 52% F and 47% V.", "The structure's symmetry forbids piezoelectricity.", "For comparison, the crystal was relaxed again and calculated wholly in PBEsol, with a U of 2.4 eV on V. Its volume there is 0.7% smaller. Its gap on the k-mesh is then 1.85 eV. That gives a mean electronic permittivity of 2.42 and a static one of 7.76, with the lowest vibration at 45 cm⁻¹. That relaxation, and any run in PBEsol with phonons or Berry phases, count in this record's times, but not in its values.", "The remaining notes are on the crystal's structure and ground state.", "The crystal's structure is within 0.1 Å of space group R-3m.", "The crystal's relaxation began in space group R-3m with 20 atoms in the primitive cell, and didn't keep that symmetry.", "The magnetic order is undecided, since the lowest states are too close to rank with confidence."]}, "run_times": {"this_property": ["r²SCAN+U finite-difference Γ-point phonons with their ground state (20 atoms, 64 k-points, spin-polarised): 43 min on 16 vCPUs (AMD EPYC).", "r²SCAN+U single point with Berry-phase polarisation, 37 runs (20 atoms, 5×5×5 k-mesh, spin-polarised): 20 s to 3.2 min each on 16 vCPUs, summing to 31 min.", "HSE06 single point (20 atoms, 15 k-points, spin-polarised): 3.6 min on 16 vCPUs (Intel Xeon).", "HSE06 DFPT permittivity and Born charges with their ground state (20 atoms, 15 k-points, further k-points of its own for the field's response, spin-polarised): 2.9 min on 32 vCPUs (AMD EPYC).", "PBEsol+U single point, 4 runs (20 atoms, spin-polarised): from 11 s (18 k-points, light settings) to 21 s (30 k-points) on 4 vCPUs (AMD EPYC), summing to 64 s.", "PBEsol+U search for the lowest filling of the orbitals, 2 runs (20 atoms, 15 k-points, spin-polarised, light settings): 11 s to 4.3 min each on 4 vCPUs (AMD EPYC).", "PBEsol+U relaxation, 2 runs (20 atoms, spin-polarised): 18 s (30 k-points, 6 steps) and 18 s (108 k-points, 2 steps) on 16 vCPUs (AMD EPYC).", "PBEsol+U single point with band energies, 2 runs (20 atoms, 108 k-points, spin-polarised): 19 s (bands at 32 k-points) and 26 s (bands at 77 k-points) on 16 vCPUs (AMD EPYC).", "PBEsol+U DFPT Γ-point phonons, permittivity and Born charges with their ground state (20 atoms, 64 k-points, 128-point k-mesh for the field's response in a reduced basis, spin-polarised): 19 min on 16 vCPUs (AMD EPYC).", "Together these used 28 vCPU-hours."]}}